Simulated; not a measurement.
{"formula": "YIrB", "space_group": "P-6m2", "property": "Mössbauer parameters", "of": {"nucleus": "193Ir"}, "method": {"name": "r²SCAN", "program": "dft", "known_error": "These runs use's own PAW data, which differ from the ground state's."}, "notes": ["Spin–orbit coupling is left out, which can move the gradients at and beside Ir. In our tests it moved some heavy elements' by next to nothing, and Bi's in Bi₂Se₃ by over half."], "values": {"sites": {"Ir": {"isomer_shift_mm_per_s": 2.14, "quadrupole_splitting_mm_per_s": -1.2, "Vzz_1e21_V_per_m2": -7.79, "asymmetry": 0, "Vzz_axis": "along c"}}}, "structure": {"cell": {"a": 3.652, "c": 4.311}, "sites": [["Y", "1a", 0, 0, 0], ["Ir", "1d", "1/3", "2/3", 0.5], ["B", "1f", "2/3", "1/3", 0.5]], "relaxed_in": "r²SCAN", "starting_structure": "a calculated one from the Alexandria database"}, "ground_state": {"method": "r²SCAN", "program": "dft", "energy_above_hull_meV_per_atom": 75, "magnetic_order": "none"}, "notes_on_the_results": {"notes": ["The parameters are for atoms at rest. Velocities are for the γ ray of 73 keV. The splitting has the sign of eQVzz, for the ground level's tabulated quadrupole moment Q of +751 mb (Stone, IAEA, INDC(NDS)-0833, 2021).", "By Löwdin's projections in the DFT code, Ir's d orbitals hold 7.90 electrons, and dxy + dx²−y² − (dxz + dyz)/2 − dz² is −0.29, with z along the axis of Vzz. These counts move charge from anions to cations, so they compare only between sites with like neighbours, and to about 0.03 electron. A positive imbalance makes Vzz more positive, but uneven p orbitals, which aren't counted, often outweigh it.", "The isomer shift is against Ir metal, from the density at the nucleus by a straight line that is fitted to the measured shifts of 7 sites. So few sites make the known error itself unsure, and five of them are complex ions, which we calculated in salts of our own choice."]}, "run_times": {"this_property": ["r²SCAN single point with electric field gradients (3 atoms, 24,986 k-points): 37 s on 4 vCPUs (Intel Xeon).", "r²SCAN single point with electric field gradients on a coarser k-mesh as a check (3 atoms, 9,196 k-points): 33 s on 4 vCPUs (Intel Xeon).", "r²SCAN single point (3 atoms, 4,860 k-points): 9 s on 4 vCPUs (AMD EPYC).", "Together these used 5.3 vCPU-minutes."]}}